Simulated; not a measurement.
{"formula": "ScAu4Zn6", "space_group": "P-6m2", "property": "Mössbauer parameters", "of": {"nucleus": "197Au"}, "method": {"name": "r²SCAN", "program": "dft", "known_error": "Those of linear gold(I) were 11 to 38% too small, and those of square-planar gold(III) up to 1.9 mm/s off, most of all where the measured one is near zero."}, "notes": ["Spin–orbit coupling is left out, which can move the gradients at and beside Au. In our tests it moved some heavy elements' by next to nothing, and Bi's in Bi₂Se₃ by over half.", "The line was fitted to shifts from −1.47 to +2.45 mm/s, so one outside that range may be further off."], "caution": "Some of these results are doubtful; see the notes after them.", "structure": {"cell": {"a": 7.718, "c": 3.664}, "sites": [["Sc", "1a", 0, 0, 0], ["Au", "1c", "1/3", "2/3", 0], ["Au", "3k", 0.8156, 0.1844, 0.5], ["Zn", "3j", 0.5315, 0.4685, 0], ["Zn", "3k", 0.1942, 0.8058, 0.5]], "relaxed_in": "r²SCAN", "starting_structure": "a calculated one from the Alexandria database"}, "values": {"sites": {"Au1": {"isomer_shift_mm_per_s": null, "quadrupole_splitting_mm_per_s": 0.09}, "Au2": {"isomer_shift_mm_per_s": null, "quadrupole_splitting_mm_per_s": -0.84, "Vzz_1e21_V_per_m2": -7.68, "asymmetry": 0.45, "Vzz_axis": "at right angles to c"}}}, "ground_state": {"method": "r²SCAN", "program": "dft", "energy_above_hull_meV_per_atom": 71, "magnetic_order": "none"}, "notes_on_the_results": {"notes": ["The parameters are for atoms at rest. Velocities are for the γ ray of 77.3 keV. The splitting has the sign of eQVzz, for the ground level's tabulated quadrupole moment Q of +547 mb (Stone, IAEA, INDC(NDS)-0833, 2021). A site's number counts its element's sites in the structure's order.", "At Au1 the isomer shift comes out as +5.35 mm/s.", "At Au1, a coarser mesh of k-points changes the quadrupole splitting by 0.06 mm/s.", "So its gradient, in 10²¹ V/m², isn't given as a value: Vzz = +0.83 along c and η = 0.", "At Au2 the isomer shift comes out as +4.50 mm/s.", "By Löwdin's projections in the DFT code, Au1's d orbitals hold 9.78 electrons, and dxy + dx²−y² − (dxz + dyz)/2 − dz² is 0.00, with z along the axis of Vzz; Au2's d orbitals hold 9.75 electrons, and dxy + dx²−y² − (dxz + dyz)/2 − dz² is +0.01, with z along the axis of Vzz. These counts move charge from anions to cations, so they compare only between sites with like neighbours, and to about 0.03 electron. A positive imbalance makes Vzz more positive, but uneven p orbitals, which aren't counted, often outweigh it.", "The isomer shift is against a source in Pt, from the density at the nucleus by a straight line that is fitted to the measured shifts of 12 sites. It misses those by nearly a fifth of their range, so the shift isn't given as a value."]}, "run_times": {"this_property": ["r²SCAN single point with electric field gradients (11 atoms, 1,377 k-points): 95 s on 4 vCPUs (Intel Xeon).", "r²SCAN single point with electric field gradients on a coarser k-mesh as a check (11 atoms, 686 k-points): 26 s on 4 vCPUs (Intel Xeon).", "r²SCAN single point (11 atoms, 637 k-points): 61 s on 4 vCPUs (Intel Xeon).", "Together these used 12 vCPU-minutes."]}}